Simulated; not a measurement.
{"formula": "FeCoSb4", "space_group": "P2/m", "property": "Bader charges", "method": {"name": "r²SCAN, with Bader's analysis of the density", "program": "our DFT code", "known_error": "In our tests on over 100 crystals, our DFT code's and VASP's mean charges of an element differed by 0.01 e in the median, and by about 0.3 e at most, in perchlorates, where our DFT code's match a calculation with all the electrons."}, "notes": ["A Bader charge is not an oxidation state: in a salt it's usually smaller, and in an alloy it also counts how the atoms share the space.", "Our own script averages the atoms' charges, and gives any maximum of the density on a bond between two like atoms of a non-metal or metalloid to those atoms.", "Electrons between the atoms, as in an electride, count as an atom's unless the density has a maximum there.", "The values leave out spin–orbit coupling.", "The remaining notes are on the crystal's structure and ground state.", "r²SCAN puts the magnetic metals Cr, Fe and Co too low in energy beside many of their compounds, so one that has been made can seem unstable, most of all where that element is among its competing phases.", "r²SCAN can give a metal moments that are too large, or that the real one lacks, and can choose the wrong order."], "structure": {"cell": {"a": 5.694, "b": 3.302, "c": 6.492, "beta": 90.18}, "sites": [["Fe", "1a", 0, 0, 0], ["Co", "1h", 0.5, 0.5, 0.5], ["Sb", "2m", 0.1925, 0, 0.3555], ["Sb", "2n", 0.3043, 0.5, 0.8588]], "relaxed_in": "r²SCAN", "starting_structure": "a calculated one from the Materials Project"}, "values": {"mean_charges_e": {"Fe": 0.02, "Co": -0.11, "Sb": 0.02}, "mean_basin_volumes_Å3": {"Fe": 13.0, "Co": 13.5, "Sb": 23.9}}, "ground_state": {"method": "r²SCAN", "program": "our DFT code", "energy_above_hull_meV_per_atom": 94, "magnetic_order": "ferrimagnetic", "kind_of_order_is_decided_in_this_method": false}, "run_times": {"this_property": ["Our DFT code, r²SCAN single point with Bader charges (6 atoms, 720 k-points, spin-polarised): 47 s on 16 vCPUs (AMD EPYC)."]}}